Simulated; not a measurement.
{"formula": "YPtAuGa2", "space_group": "P4/nmm", "property": "Bader charges", "method": {"name": "r²SCAN, with Bader's analysis of the density", "program": "our DFT code", "known_error": "In our tests on over 100 crystals, our DFT code's and VASP's mean charges of an element differed by 0.01 e in the median, and by about 0.3 e at most, in perchlorates, where our DFT code's match a calculation with all the electrons."}, "notes": ["Sites are numbered by element in the order of the structure's list, and are given only where an element's atoms differ by 0.05 e or more.", "A Bader charge is not an oxidation state: in a salt it's usually smaller, and in an alloy it also counts how the atoms share the space.", "Our own script averages the atoms' charges, and gives any maximum of the density on a bond between two like atoms of a non-metal or metalloid to those atoms.", "Electrons between the atoms, as in an electride, count as an atom's unless the density has a maximum there.", "The values leave out spin–orbit coupling."], "values": {"mean_charges_e": {"Y": 1.83, "Pt": -1.72, "Au": -0.88, "Ga": 0.38}, "charges_of_unlike_sites_e": {"Ga1": 0.43, "Ga2": 0.34}, "mean_basin_volumes_Å3": {"Y": 16.2, "Pt": 26.2, "Au": 23.6, "Ga": 14.6}}, "structure": {"origin_choice": 2, "cell": {"a": 4.26, "c": 10.482}, "sites": [["Y", "2c", 0.25, 0.25, 0.2614], ["Pt", "2c", 0.25, 0.25, 0.6293], ["Au", "2a", 0.75, 0.25, 0], ["Ga", "2b", 0.75, 0.25, 0.5], ["Ga", "2c", 0.25, 0.25, 0.8591]], "relaxed_in": "r²SCAN", "starting_structure": "a calculated one from the Open Quantum Materials Database"}, "ground_state": {"method": "r²SCAN", "program": "our DFT code", "energy_above_hull_meV_per_atom": 11, "magnetic_order": "none"}, "run_times": {"this_property": ["Our DFT code, r²SCAN single point with Bader charges (10 atoms, 486 k-points): 27 s on 4 vCPUs (AMD EPYC)."]}}